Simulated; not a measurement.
{"formula": "InPS4", "space_group": "I-4", "property": "Raman spectrum", "method": {"name": "harmonic modes at Γ, from force constants, Born charges and Raman tensors by perturbation theory in r²SCAN, with Placzek's formula for a powder's areas at 532 nm and 300 K, off resonance", "program": "The DFT code, with our own scripts for the modes, their symmetries and their areas", "known_error": "In our tests on 40 insulators, half of 110 measured Raman lines were met within 1.4%, and nine in ten within 7%; the line of largest area was the one that is measured strongest in 8 of 10 crystals (whose spectra we took from memory), and no efficiency was set against a measured one."}, "notes": ["Strongest means of largest area. Widths aren't calculated, and a narrow line may stand taller.", "Only a few kinds of bond are examined in naming a mode's motion, so it may also stretch others.", "The remaining notes are on the crystal's structure and ground state.", "The gap in r²SCAN is typically 20 to 30% too narrow, by our tests."], "caution": "Some of these results are doubtful; see the notes after them.", "values": {"lines_allowed_by_symmetry": 11, "strongest_line_cm-1": 265, "strongest_line_percent_of_area": 50, "strongest_line_efficiency_1e-9_per_cm_per_sr": 2000, "total_efficiency_1e-9_per_cm_per_sr": 3900, "lines": [{"frequency_cm-1": 84, "symmetry": "E", "area_percent_of_strongest": 33, "kinetic_energy_and_motion": "S 81%, In 17%; turns PS₄ groups"}, {"frequency_cm-1": 113, "symmetry": "B", "area_percent_of_strongest": 2, "kinetic_energy_and_motion": "In 51%, S 47%"}, {"frequency_cm-1": 154, "symmetry": "A", "area_percent_of_strongest": 28, "kinetic_energy_and_motion": "S 100%; bends PS₄ groups"}, {"frequency_cm-1": 175, "symmetry": "E", "area_percent_of_strongest": 13, "kinetic_energy_and_motion": "S 50%, In 30%, P 20%"}, {"frequency_cm-1": 255, "symmetry": "B", "area_percent_of_strongest": 10, "kinetic_energy_and_motion": "S 71%, P 26%; bends PS₄ groups"}, {"frequency_cm-1": 265, "symmetry": "A", "area_percent_of_strongest": 100, "kinetic_energy_and_motion": "S 100%; turns PS₄ groups"}, {"frequency_cm-1": 317, "symmetry": "B", "area_percent_of_strongest": 4, "kinetic_energy_and_motion": "S 95%; bends PS₄ groups"}, {"frequency_cm-1": 330, "symmetry": "E", "area_percent_of_strongest": 2, "kinetic_energy_and_motion": "S 84%; bends PS₄ groups"}, {"frequency_cm-1": 414, "symmetry": "A", "area_percent_of_strongest": 6, "kinetic_energy_and_motion": "S 100%; stretches P–S symmetrically"}, {"frequency_cm-1": 509, "symmetry": "B", "area_percent_of_strongest": "<1", "kinetic_energy_and_motion": "P 59%, S 41%; stretches P–S antisymmetrically"}, {"frequency_cm-1": 547, "symmetry": "E", "area_percent_of_strongest": 2, "kinetic_energy_and_motion": "P 62%, S 38%; stretches P–S antisymmetrically"}], "optical_modes_by_where_symmetry_allows_them": {"Raman": "3A", "Raman and infrared": "4B + 4E"}, "mean_electronic_permittivity": 5.11}, "structure": {"cell": {"a": 5.757, "c": 9.043}, "sites": [["In", "2a", 0, 0, 0], ["P", "2c", 0, 0.5, 0.25], ["S", "8g", 0.1953, 0.2688, 0.3693]], "relaxed_in": "r²SCAN", "starting_structure": "a measured one from the Crystallography Open Database"}, "ground_state": {"method": "r²SCAN", "program": "dft", "energy_above_hull_meV_per_atom": 0, "magnetic_order": "none"}, "notes_on_the_results": {"notes": ["In the vibration at 265 cm⁻¹, with the largest move of an atom taken as 0.1 Å, the first-order changes of length include +0.09 Å for In–S (2.50 Å long).", "With a least direct gap of only 2.93 eV in r²SCAN, the Raman strengths are rough, and in our test a gap of 1.2 eV gave ZnO the wrong strongest line. They grow fast as a gap narrows, so any error in the gap shows in them, and a laser of 2.33 eV that is near the real gap, or above it, gives other strengths, by resonance.", "Polar modes are given at their transverse frequencies, with only the Raman area that is scattered within about 15 cm⁻¹ of those. Their longitudinal and oblique waves scatter at other frequencies, up to 576 cm⁻¹, and are left out of the lines, the total and the shares.", "A separate calculation of its harmonic spectrum, by frozen waves, found no imaginary mode at its own wavevectors.", "The remaining notes are on the crystal's structure and ground state.", "Learned potentials relaxed some other structures of this formula and put them higher, and DFT didn't calculate them, so one may still be lower."]}, "run_times": {"this_property": ["r²SCAN DFPT Γ-point phonons, permittivity and Born charges with their ground state (6 atoms, 5×5×5 k-mesh, further k-points of its own for the field's response): 17 s on 16 vCPUs (AMD EPYC).", "r²SCAN DFPT Raman tensors and χ⁽²⁾ with their ground state (6 atoms, 4×4×4 k-mesh, further k-points of its own for the field's response): 37 s on 16 vCPUs (AMD EPYC).", "Together these used 14 vCPU-minutes."]}}